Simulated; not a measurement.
{"formula": "MgMnO(PO4)", "space_group": "Cc", "property": "electronic permittivity and Born charges", "method": {"name": "HSE06 perturbation theory, with the ions held, on the structure from r²SCAN+U (U = 1.7 eV on Mn), in its magnetic order", "program": "dft", "known_error": "In our tests of HSE06 on 15 magnetic insulators, beside four in which it gave no value or didn't finish, the electronic permittivity was typically 6% from the measured one, and no crystal's mean error was much over 10%, except in two compounds of Eu, whose values were 20 and 51% too high."}, "notes": ["The indices and the reflectance, at normal incidence, hold well below the gap and above the vibrations, and the polarisability is by Clausius and Mossotti's relation. A single permittivity is a mean over directions, and the single index and the reflectance follow from the mean electronic permittivity. The principal indices are listed lowest first, and the birefringence is their spread.", "Tensors have x along a and y in the plane of a and b, and a Born tensor is that of the atom at its site's listed position, with a row for each direction of the field. An element's sites are numbered in the structure's order.", "The structure's stability wasn't tested in HSE06.", "The remaining notes are on the crystal's structure and ground state.", "In our tests on oxides, the gap in r²SCAN with a U missed measured ones by 0.5 eV on average, and was about as often too wide as too narrow.", "r²SCAN+U can choose the wrong magnetic order, or give one to a crystal that really has none."], "caution": "Some of these results are doubtful; see the notes after them.", "structure": {"cell": {"a": 6.769, "b": 8.294, "c": 6.79, "beta": 113.69}, "sites": [["Mg", "4a", 0, 0.1823, 0], ["Mn", "4a", 0.0647, 0.4911, 0.7987], ["P", "4a", 0.0826, 0.1451, 0.5565], ["O", "4a", 0.0214, 0.2373, 0.7187], ["O", "4a", 0.0715, 0.4114, 0.0563], ["O", "4a", 0.1754, 0.2641, 0.4417], ["O", "4a", 0.2388, 0.0045, 0.668], ["O", "4a", 0.3898, 0.4501, 0.8932]], "relaxed_in": "r²SCAN+U (U = 1.7 eV on Mn)", "starting_structure": "a calculated one from the Materials Project"}, "values": {"electronic_permittivity": 3.43, "refractive_index": 1.85, "principal_refractive_indices": [1.746, 1.774, 2.02], "birefringence": 0.274, "reflectance_below_the_gap": 0.089, "electronic_polarisability_Å3_per_formula_unit": 9.31, "electronic_permittivity_tensor": [[3.26, 0, -0.3], [0, 3.05, 0], [-0.3, 0, 3.97]], "born_charges_e": [{"site": "Mg", "mean": 2.2, "tensor": [[2.14, -0.07, -0.03], [-0.05, 2.44, 0], [-0.03, -0.08, 2.03]]}, {"site": "Mn", "mean": 3.68, "tensor": [[3.47, 0.34, -0.63], [-0.17, 2.77, -0.24], [-0.39, -1.2, 4.79]]}, {"site": "P", "mean": 3.69, "tensor": [[3.59, -0.11, 0.34], [0.09, 3.87, 0.27], [-0.28, -0.12, 3.6]]}, {"site": "O1", "mean": -1.79, "tensor": [[-1.52, 0.31, 0.49], [0.32, -2.0, -0.6], [0.53, -0.48, -1.85]]}, {"site": "O2", "mean": -2.29, "tensor": [[-1.6, 0.02, 1.17], [-0.06, -1.44, -0.03], [1.17, -0.18, -3.82]]}, {"site": "O3", "mean": -1.82, "tensor": [[-1.74, -0.45, 0.22], [-0.45, -2.1, 0.55], [0.31, 0.6, -1.62]]}, {"site": "O4", "mean": -1.83, "tensor": [[-2.13, 0.54, -0.73], [0.41, -1.87, 0.26], [-0.66, 0.42, -1.48]]}, {"site": "O5", "mean": -1.85, "tensor": [[-2.21, 0.52, -0.84], [0.46, -1.67, 0.36], [-0.64, 0.37, -1.66]]}]}, "ground_state": {"method": "r²SCAN+U", "program": "dft", "energy_above_hull_meV_per_atom": 46, "magnetic_order": "antiferromagnetic"}, "notes_on_the_results": {"notes": ["Where the gap without exact exchange is narrow or closed, as it is here, HSE06's electronic permittivity can be far off."]}, "run_times": {"this_property": ["HSE06 single point (32 atoms, 24 k-points, spin-polarised): 5.7 min on 16 vCPUs (AMD EPYC).", "HSE06 DFPT permittivity and Born charges with their ground state (32 atoms, 24 k-points, further k-points of its own for the field's response, spin-polarised): 10 min on 32 vCPUs (Intel Xeon).", "Together these used 7.0 vCPU-hours."]}}